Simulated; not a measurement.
{"formula": "VNi4Zn", "space_group": "C2/m", "property": "electric field gradients and quadrupole couplings", "method": {"name": "r²SCAN", "program": "our DFT code", "known_error": "In our tests on 74 crystals, 83 quadrupole couplings of various elements lay typically 10% from the measured ones, and within 25% four times in five, though small ones can be far off."}, "notes": ["The gradients are for atoms at rest. Vzz is the tensor's principal value of largest size. A coupling is the size of eQVzz/h, for the isotope's tabulated quadrupole moment Q (Stone, IAEA, INDC(NDS)-0833, 2021). A site's number counts its element's sites in the structure's order."], "caution": "Some of these results are doubtful; see the notes after them.", "values": {"sites": {"V": {"Vzz_1e21_V_per_m2": -0.44, "asymmetry": 0.71, "Vzz_axis": "towards a neighbouring Ni", "isotope": "51V", "quadrupole_coupling_size_MHz": 0.548, "highest_NQR_line_MHz": 0.111}, "Ni1": {"Vzz_1e21_V_per_m2": 2.85, "asymmetry": 0.44, "isotope": "61Ni", "quadrupole_coupling_size_MHz": 11.2, "highest_NQR_line_MHz": 5.76}, "Ni2": {"Vzz_1e21_V_per_m2": -3.08, "asymmetry": 0.83, "isotope": "61Ni", "quadrupole_coupling_size_MHz": 12.0, "highest_NQR_line_MHz": 6.68}, "Zn": {"Vzz_1e21_V_per_m2": 2.67, "asymmetry": 0.22, "isotope": "67Zn", "quadrupole_coupling_size_MHz": 7.89, "highest_NQR_line_MHz": 2.34}}}, "structure": {"cell": {"a": 8.379, "b": 2.513, "c": 7.005, "beta": 114.87}, "sites": [["V", "2a", 0, 0, 0], ["Ni", "4i", 0.3287, 0, 0.1641], ["Ni", "4i", 0.3336, 0, 0.6668], ["Zn", "2c", 0, 0, 0.5]], "relaxed_in": "r²SCAN", "starting_structure": "a calculated one from the Alexandria database"}, "ground_state": {"method": "r²SCAN", "program": "our DFT code", "energy_above_hull_meV_per_atom": 91, "magnetic_order": "none"}, "notes_on_the_results": {"notes": ["By Löwdin's projections, V's d orbitals hold 3.98 electrons, and dxy + dx²−y² − (dxz + dyz)/2 − dz² is +0.08, with z along the axis of Vzz. These counts move charge from anions to cations, so they compare only between sites with like neighbours, and to about 0.03 electron. A positive imbalance makes Vzz more positive, but uneven p orbitals, which aren't counted, often outweigh it.", "The gradient at Ni1 and Ni2 is less sure than the known error says. In our repeats of gradients over 0.3 × 10²¹ V/m² that passed our other checks, our DFT code's and VASP's sizes differed by over a quarter at 17 of 48 sites of Ni and 12 of 44 of Ir, against 4% of all others.", "At Ni1, Ni2 and Zn, a coarser mesh of k-points may change the gradient by up to a quarter, or by 0.04 × 10²¹ V/m² where it is small.", "Where the asymmetry is near 1, Vzz's sign and axis say little."]}, "run_times": {"this_property": ["Our DFT code, r²SCAN single point with electric field gradients, 2 runs (6 atoms): 22 s (2,880 k-points) and 58 s (5,808 k-points) on 16 vCPUs.", "Our DFT code, r²SCAN single point (6 atoms, 1,458 k-points): 35 s on 4 vCPUs (AMD EPYC).", "Together these used 24 vCPU-minutes."]}}